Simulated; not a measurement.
{"formula": "NdPdBi", "space_group": "F-43m", "property": "Bader charges", "method": {"name": "r²SCAN+rVV10, with Bader's analysis of the density", "program": "our DFT code", "known_error": "In our tests on ten compounds of lanthanides with 4f in the core, our DFT code's charge on the lanthanide was 0.03 to 0.08 e higher than VASP's, and no other element's differed by more."}, "notes": ["A Bader charge is not an oxidation state: in a salt it's usually smaller, and in an alloy it also counts how the atoms share the space.", "Our own script averages the atoms' charges, and gives any maximum of the density on a bond between two like atoms of a non-metal or metalloid to those atoms.", "The values leave out spin–orbit coupling.", "The remaining notes are on the crystal's structure and ground state.", "Nd is calculated as trivalent, with its 4f electrons held in the core, so their moment and levels are left out. Its PAW file is pslibrary's, regenerated with an added f projector that was set by agreement with VASP.", "The ground state leaves out spin–orbit coupling, which may narrow or close its gap.", "Without spin–orbit coupling, the gap in r²SCAN+rVV10 of a compound of Pb, Bi or Po can be far wider than the real one, as it is in PbTe and Bi₂Te₃."], "caution": "The crystal's structure or ground state is in some doubt; see the notes after the results.", "values": {"mean_charges_e": {"Nd": 1.55, "Pd": -0.95, "Bi": -0.6}, "mean_basin_volumes_Å3": {"Nd": 20.9, "Pd": 23.3, "Bi": 33.9}}, "structure": {"cell": {"a": 6.785}, "sites": [["Nd", "4a", 0, 0, 0], ["Pd", "4c", 0.25, 0.25, 0.25], ["Bi", "4b", 0.5, 0.5, 0.5]], "relaxed_in": "r²SCAN+rVV10", "starting_structure": "a calculated one from the Materials Project"}, "ground_state": {"method": "r²SCAN+rVV10", "program": "our DFT code", "energy_above_hull_meV_per_atom": 0, "magnetic_order_without_4f_moments": "none"}, "notes_on_the_results": {"notes": ["The remaining notes are on the crystal's structure and ground state.", "Learned potentials relaxed some other structures of this formula and put them higher, and DFT didn't calculate them, so one may still be lower.", "A further run in VASP shows that spin–orbit coupling may open, close or invert a gap in the ground state."]}, "run_times": {"this_property": ["Our DFT code, r²SCAN+rVV10 single point with Bader charges (3 atoms, 8×8×8 k-mesh): 9 s on 4 vCPUs (AMD EPYC)."]}}